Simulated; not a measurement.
{"formula": "SrPtGe", "space_group": "P2_13", "property": "electron–phonon coupling and superconductivity", "method": {"name": "Harmonic phonons and their coupling to the electrons by linear response in r²SCAN, without spin–orbit coupling, and then the isotropic Eliashberg equations, with an assumed μ* of 0.13, the conventional value (arXiv:cond-mat/9604124), which we take at the phonons' root mean square energy", "program": "dft", "known_error": "In our tests on 39 superconductors it gave 0.3 to 5.5 times the measured transition temperature, and typically 1.3 times, on 20 its λ was typically 1.5 times the value inferred from experiment, and a few metals that hardly superconduct, or don't, got transitions of up to 12 K."}, "notes": ["The mesh of phonons stands for a supercell 11 Å wide. The electrons' smearing of 0.4 eV, with which the phonons were calculated, can hide a weak charge-density wave. For the sums over the Fermi surface, the phonons and their coupling were interpolated onto a much denser mesh.", "With an eighth of the points on the mesh for the Fermi surface, λ comes out within 1%. The full mesh's density of states is within 3% of the converged one. The phonons' own mesh wasn't refined. At q = (0.5, 0, 0) and q = (0.5, 0.5, 0.5) in the reciprocal axes of the cell that is given, where a distortion would double the primitive cell, the phonons are merely interpolated, so an instability there could be missed.", "Spin–orbit coupling is left out, which may matter with Pt.", "A transition temperature of zero means that none was found down to 0.1 K."], "structure": {"cell": {"a": 6.627}, "sites": [["Sr", "4a", 0.1176, 0.1176, 0.1176], ["Pt", "4a", 0.8336, 0.8336, 0.8336], ["Ge", "4a", 0.4156, 0.4156, 0.4156]], "relaxed_in": "r²SCAN", "starting_structure": "a calculated one from the Materials Project"}, "values": {"electron_phonon_coupling_lambda": 0.2, "lambda_by_the_element_that_moves": {"Sr": 0.06, "Pt": 0.08, "Ge": 0.06}, "three_lowest_branches_share_of_lambda_percent": 17, "most_strongly_coupled_share_of_the_zone_that_gives_half_of_lambda_percent": 40, "superconducting_temperature_K": 0.0, "superconducting_temperature_at_other_mu_star_K": {"0.10": 0, "0.16": 0}, "superconducting_temperature_anisotropic_K": 0.0, "sommerfeld_coefficient_with_phonon_enhancement_mJ_per_K2_per_mol_of_formula_units": 1.5, "states_of_both_spins_at_fermi_level_per_eV_per_atom": 0.18, "plasma_energy_eV": 2.7, "root_mean_square_fermi_speed_1e6_m_per_s": 0.61, "coupling_weighted_logarithmic_mean_phonon_energy_meV": 11, "coupling_weighted_root_mean_square_phonon_energy_meV": 15, "lambda_times_mean_square_phonon_energy_meV2": 43, "phonon_energy_below_which_half_of_lambda_lies_meV": 12, "highest_phonon_energy_meV": 31}, "ground_state": {"method": "r²SCAN", "program": "dft", "energy_above_hull_meV_per_atom": 0, "magnetic_order": "none"}, "run_times": {"this_property": ["r²SCAN single point, 2 runs (12 atoms): 8 s (32 k-points) and 31 s (432 k-points) on 4 vCPUs (AMD EPYC).", "r²SCAN relaxation (12 atoms, 128 k-points, 2 steps): 6 s on 16 vCPUs (AMD EPYC).", "r²SCAN DFPT electron–phonon coupling with its ground state, Boltzmann resistivity and Eliashberg equations (12 atoms, 108 k-points, 4-point q-mesh, 2,048-point fine k- and q-mesh): 33 min on 60 vCPUs (Intel Xeon).", "Together these used 33 vCPU-hours."]}}